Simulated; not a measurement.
{"material": "amorphous SiO₂/largely crystalline HfO₂ with an oxide layer of 50% Ge and 50% Lu, at 10.9×10¹⁴ cations/cm²", "family": "thinner and thicker dipole layers between amorphous silica and largely crystalline hafnia", "design": {"dopant": "Ge", "codopant": "Lu", "share": 50, "cations": 12}, "added_cations_1e14_per_cm2": {"Ge": 5.44, "Lu": 5.44}, "method": "Learned potentials made this structure. NEP89 quenched the two films, and PET-MAD relaxed them, and then, with every mass set to 25 u, melted the middle of the stack at 5000 K, held it at 3200 K for 4.5 ps, cooled it to 1400 K in 9 ps and then to 100 K, and relaxed it. r²SCAN at 500 eV (PAW, Γ point, dipole correction) then relaxed it for up to 12 steps, towards 0.12 eV/Å. Atoms tagged 0 stayed where the potentials put them, and those tagged 2 moved as one body. The undoped stacks' and crystalline oxides' values were calculated beforehand in the DFT code, with the same PAW files. A threshold shift is the vacuum step of a blank, which is the same stack with a layer of HfO₂, less this stack's. The blank's layer has as many cations as this one. What HSE06 adds to the blank is taken from a blank with eight. No cell was tested for whether bonds still join the silica to the hafnia.", "check_against_measurements": "At this dose the method failed its check. With La, Al and Y, mean shifts from the blank were 0.37 V off, where predicting no shift gives 0.29, though the three came out in the measured order. From the stack with no layer, which wasn't the check's zero, they were 0.20 V off. The measured values were interpolated or scaled from other doses, and the other elements and quantities are unchecked at this one. No measured shift was compared for Ge. No measured shift was compared for Lu.", "limits": "There is no silicon channel, gate metal or fixed charge, and the layer was put at the interface by hand. The potentials have no explicit long-range electrostatics. PET-MAD's energies favour large dipoles more than r²SCAN's do, so it probably exaggerates differences between layers. The slab's free faces can set its gap. The melt's height is fixed by an assumed volume for each oxide, which the added thickness mostly repeats.", "note": "This is one small glass. Its step scatters from glass to glass by 0.6 to 1.2 V, depending on the layer, so only the mean of many is a prediction. A state's shares are as the DFT code divides it among the atoms, and another division would give other shares.", "zero_of_the_shifts": "The blank only adds HfO₂ to HfO₂, which should shift nothing, yet its vacuum step lies 0.41 ± 0.05 V from that of the stack with no layer, for an unknown cause. So the zero of these shifts is unsure by about that much, and those from the blank were mostly more negative than the measured ones. This layer's mean shift is negative from the blank and positive from the stack with no layer, so the calculation doesn't show which way it moves a threshold.", "threshold_shift_of_all_cells_V": {"mean": -0.181, "standard_error": 0.082, "cells": 127, "mean_from_the_stack_with_no_layer": 0.219}, "r2SCAN": {"vacuum_step_hafnia_less_silica_eV": -1.589, "slab_gap_eV": 3.441, "highest_filled_state_shares": {"O": 0.86, "Si": 0.0, "Hf": 0.0, "Lu": 0.13, "Ge": 0.01}, "lowest_empty_state_shares": {"O": 0.4, "Si": 0.0, "Hf": 0.58, "Lu": 0.0, "Ge": 0.02}, "threshold_shift_V": -0.166, "largest_force_left_eV_per_angstrom": 0.058, "dopants": {"Ge": {"effective_coordination_number": 4.22, "oxygen_bond_angstrom": 1.778, "share_of_its_oxygens_on_Si": 0.08, "share_of_its_oxygens_on_Hf": 0.64}, "Lu": {"effective_coordination_number": 4.5, "oxygen_bond_angstrom": 2.157, "share_of_its_oxygens_on_Si": 0.26, "share_of_its_oxygens_on_Hf": 0.39}}, "Si_O_Si_bridges": 45, "oxygens_on_one_Si": 6, "O_O_bonds": 0}, "structure_from_the_learned_potentials": {"cell_angstrom": [10.5, 10.5, 30.0], "elements": "O Si O Si O O O O O O Si O Si O O O O Si O Si O O O Si O O Si O O O O Si Si Si O O Si O Si O O O O O O O Si Si Si O Si O Si Si O Si O O O O Si O Si Si O O O O O O Si O O Hf O O Hf Hf Hf Hf O Hf O O Hf O Hf Hf Hf Hf O Hf O O O Hf O O Hf Hf O O O O O O O O O O O Hf Hf O O O O O Hf O Hf Hf O Hf Hf O O O Hf O O O O O O O Hf O O O O O O O O O O O Lu Ge O Lu Ge O Lu O O O Ge Lu O Ge Lu O Ge Ge O O Lu O O O O O O O O", "tags": "011100111010010010100100011001100000111000110001110100000111101111111011211212222112122221111221122112222122121211212221211211122221121111121211111111111111111111111111111111111", "positions_angstrom": [[3.092, 1.121, 7.438], [0.53, 9.348, 10.362], [5.377, 5.826, 9.736], [6.125, 9.296, 10.772], [2.183, 6.984, 5.647], [3.866, 6.94, 7.687], [1.882, 2.223, 9.427], [10.141, 8.334, 9.472], [1.75, 3.967, 11.375], [9.058, 6.115, 8.356], [4.495, 0.813, 11.969], [5.565, 9.463, 7.28], [1.804, 0.98, 8.403], [10.39, 5.842, 10.388], [3.583, 2.873, 5.624], [0.832, 9.074, 6.285], [9.76, 2.233, 9.995], [8.568, 6.41, 6.846], [3.484, 1.955, 11.463], [7.041, 9.083, 7.841], [3.903, 4.361, 7.921], [3.933, 10.397, 13.118], [1.005, 6.893, 7.958], [4.42, 4.039, 6.407], [9.868, 6.897, 5.956], [1.691, 6.182, 12.645], [7.227, 1.164, 11.68], [9.535, 0.22, 5.277], [8.294, 2.97, 7.906], [0.902, 1.679, 11.941], [4.895, 10.35, 10.668], [8.001, 0.454, 5.81], [0.483, 0.132, 6.012], [3.167, 1.306, 5.833], [6.786, 10.088, 5.072], [8.024, 4.979, 6.223], [2.558, 5.342, 11.512], [7.875, 6.54, 10.838], [8.95, 5.284, 11.001], [7.524, 7.674, 7.087], [7.779, 2.079, 5.631], [0.487, 0.898, 7.459], [6.917, 8.945, 9.409], [10.389, 4.768, 21.049], [7.997, 10.326, 7.339], [5.934, 3.531, 6.613], [3.774, 6.914, 6.043], [8.313, 2.757, 9.496], [2.029, 2.429, 11.032], [1.636, 10.151, 9.438], [7.532, 3.424, 6.555], [1.105, 8.494, 11.638], [3.947, 5.738, 8.794], [5.308, 9.598, 5.682], [4.627, 8.132, 5.331], [0.841, 7.464, 6.434], [4.285, 0.281, 5.265], [7.23, 1.705, 10.117], [5.867, 1.643, 12.394], [9.914, 10.327, 10.971], [9.935, 1.377, 11.367], [4.343, 5.45, 5.579], [10.33, 6.789, 9.076], [6.255, 6.405, 11.028], [8.099, 4.19, 10.164], [1.551, 8.295, 14.273], [6.363, 5.711, 12.55], [2.825, 5.892, 9.989], [8.647, 1.638, 12.335], [1.712, 0.873, 5.2], [0.843, 7.59, 12.99], [9.754, 4.069, 18.683], [3.721, 3.198, 22.921], [8.574, 0.442, 17.356], [4.882, 4.987, 17.5], [8.921, 8.445, 24.876], [5.098, 10.268, 16.991], [10.218, 3.193, 24.504], [2.307, 8.446, 23.403], [4.97, 3.194, 24.506], [6.442, 10.194, 23.114], [6.323, 1.538, 19.609], [0.438, 6.757, 19.899], [8.97, 6.693, 22.918], [9.12, 10.383, 20.873], [8.921, 1.447, 24.876], [10.218, 6.693, 24.504], [10.219, 10.193, 24.505], [7.555, 1.444, 23.4], [9.082, 6.569, 20.808], [7.731, 6.7, 19.262], [3.753, 3.146, 20.7], [5.527, 4.202, 14.66], [8.97, 10.193, 22.919], [3.672, 8.447, 24.879], [6.291, 5.122, 18.906], [2.031, 5.752, 15.98], [3.672, 4.95, 24.88], [2.306, 4.947, 23.404], [4.02, 6.637, 20.754], [7.329, 7.098, 15.215], [0.862, 4.944, 24.926], [3.672, 1.447, 24.878], [8.922, 4.946, 24.877], [1.193, 6.696, 23.115], [0.036, 9.167, 20.381], [8.972, 3.194, 22.918], [6.115, 8.443, 24.924], [7.775, 1.51, 21.289], [6.443, 3.193, 23.115], [1.846, 2.061, 17.441], [4.969, 10.193, 24.505], [1.316, 1.343, 19.153], [7.966, 8.454, 21.184], [6.114, 1.444, 24.927], [5.182, 10.17, 19.116], [1.193, 3.194, 23.117], [1.193, 10.196, 23.116], [7.556, 4.944, 23.4], [5.01, 1.382, 21.129], [2.305, 1.445, 23.404], [6.561, 8.457, 19.551], [2.731, 6.101, 19.205], [7.555, 8.444, 23.401], [3.858, 10.183, 20.785], [5.066, 4.864, 20.6], [2.5, 1.393, 21.134], [3.721, 10.195, 22.92], [4.969, 6.693, 24.504], [6.442, 6.694, 23.114], [3.722, 6.697, 22.92], [7.887, 5.017, 21.295], [2.542, 8.268, 21.031], [0.864, 8.444, 24.928], [6.022, 9.772, 15.203], [2.389, 10.097, 19.313], [8.976, 3.317, 20.648], [5.21, 7.008, 19.052], [1.45, 8.083, 17.838], [0.864, 1.443, 24.928], [1.938, 3.412, 19.647], [6.114, 4.943, 24.926], [5.133, 8.488, 21.058], [9.064, 2.177, 16.644], [10.446, 0.125, 17.956], [2.602, 5.047, 21.37], [7.304, 3.296, 19.502], [9.91, 7.115, 13.538], [3.418, 6.601, 17.179], [9.031, 3.88, 17.08], [8.89, 9.52, 15.916], [8.38, 5.729, 14.056], [1.386, 8.392, 19.563], [4.204, 1.443, 16.195], [3.636, 8.876, 14.446], [7.209, 10.033, 11.727], [6.819, 8.951, 17.482], [6.596, 1.296, 17.459], [7.279, 8.675, 15.752], [5.509, 3.245, 16.499], [3.914, 8.728, 16.621], [4.955, 5.462, 13.641], [0.654, 9.133, 16.208], [1.983, 0.024, 15.494], [2.434, 1.659, 15.856], [1.355, 5.106, 20.008], [2.069, 2.912, 14.753], [7.857, 10.385, 19.303], [1.093, 4.724, 14.601], [3.92, 5.001, 12.286], [7.334, 4.378, 17.166], [9.62, 4.684, 15.59], [5.619, 7.877, 11.353], [4.763, 2.705, 18.988], [9.252, 4.709, 12.454], [4.358, 6.885, 14.407], [10.148, 1.592, 20.334]]}, "structure_after_r2SCAN": {"cell_angstrom": [10.5, 10.5, 30.0], "elements": "O Si O Si O O O O O O Si O Si O O O O Si O Si O O O Si O O Si O O O O Si Si Si O O Si O Si O O O O O O O Si Si Si O Si O Si Si O Si O O O O Si O Si Si O O O O O O Si O O Hf O O Hf Hf Hf Hf O Hf O O Hf O Hf Hf Hf Hf O Hf O O O Hf O O Hf Hf O O O O O O O O O O O Hf Hf O O O O O Hf O Hf Hf O Hf Hf O O O Hf O O O O O O O Hf O O O O O O O O O O O Lu Ge O Lu Ge O Lu O O O Ge Lu O Ge Lu O Ge Ge O O Lu O O O O O O O O", "tags": "011100111010010010100100011001100000111000110001110100000111101111111011211212222112122221111221122112222122121211212221211211122221121111121211111111111111111111111111111111111", "positions_angstrom": [[3.092, 1.121, 7.438], [0.461, 9.438, 10.227], [5.35, 5.879, 9.714], [6.124, 9.437, 10.72], [2.183, 6.984, 5.647], [3.866, 6.94, 7.687], [1.846, 2.253, 9.383], [10.08, 8.408, 9.347], [1.628, 4.042, 11.321], [9.058, 6.115, 8.356], [4.534, 1.054, 11.806], [5.565, 9.463, 7.28], [1.804, 0.98, 8.403], [10.339, 5.953, 10.394], [3.583, 2.873, 5.624], [0.832, 9.074, 6.285], [9.8, 2.482, 10.06], [8.568, 6.41, 6.846], [3.578, 2.243, 11.288], [7.041, 9.083, 7.841], [3.903, 4.361, 7.921], [3.8, 10.654, 12.863], [1.005, 6.893, 7.958], [4.42, 4.039, 6.407], [9.868, 6.897, 5.956], [1.538, 6.322, 12.509], [7.289, 1.224, 11.696], [9.535, 0.22, 5.277], [8.294, 2.97, 7.906], [0.985, 1.648, 11.861], [4.977, 10.568, 10.537], [8.001, 0.454, 5.81], [0.483, 0.132, 6.012], [3.167, 1.306, 5.833], [6.786, 10.088, 5.072], [8.024, 4.979, 6.223], [2.422, 5.429, 11.432], [7.816, 6.652, 10.825], [8.885, 5.387, 10.966], [7.524, 7.674, 7.087], [7.779, 2.079, 5.631], [0.487, 0.898, 7.459], [6.974, 9.022, 9.415], [10.216, 5.219, 20.677], [7.997, 10.326, 7.339], [5.934, 3.531, 6.613], [3.774, 6.914, 6.043], [8.33, 2.862, 9.504], [2.037, 2.525, 10.971], [1.671, 10.147, 9.384], [7.532, 3.424, 6.555], [1.016, 8.627, 11.519], [3.947, 5.738, 8.794], [5.308, 9.598, 5.682], [4.627, 8.132, 5.331], [0.841, 7.464, 6.434], [4.285, 0.281, 5.265], [7.329, 1.746, 10.133], [5.92, 1.779, 12.345], [9.858, 10.481, 10.736], [9.98, 1.471, 11.318], [4.343, 5.45, 5.579], [10.308, 6.844, 9.047], [6.189, 6.555, 10.963], [8.022, 4.305, 10.119], [1.406, 8.457, 14.114], [6.214, 5.924, 12.495], [2.768, 5.922, 9.918], [8.724, 1.653, 12.353], [1.712, 0.873, 5.2], [0.698, 7.736, 12.846], [9.555, 4.448, 18.379], [3.533, 3.655, 22.52], [8.363, 0.793, 16.988], [4.741, 5.419, 17.232], [8.734, 8.902, 24.475], [4.934, 10.643, 16.635], [10.031, 3.65, 24.103], [2.119, 8.903, 23.002], [4.783, 3.651, 24.104], [6.254, 10.651, 22.713], [6.147, 1.952, 19.262], [0.278, 7.186, 19.498], [8.783, 7.15, 22.517], [8.959, 10.819, 20.483], [8.734, 1.904, 24.475], [10.03, 7.15, 24.103], [10.032, 10.65, 24.104], [7.368, 1.901, 22.999], [8.937, 7.029, 20.416], [7.624, 7.19, 18.861], [3.569, 3.592, 20.292], [5.406, 4.445, 14.507], [8.783, 10.65, 22.518], [3.485, 8.904, 24.478], [6.188, 5.609, 18.57], [1.901, 5.831, 15.702], [3.484, 5.408, 24.479], [2.118, 5.404, 23.003], [3.856, 7.075, 20.362], [7.166, 7.444, 14.986], [0.675, 5.401, 24.525], [3.484, 1.904, 24.477], [8.734, 5.402, 24.476], [1.006, 7.153, 22.714], [-0.141, 9.577, 20.006], [8.784, 3.651, 22.516], [5.927, 8.9, 24.523], [7.601, 1.941, 20.91], [6.256, 3.65, 22.714], [1.608, 2.424, 16.998], [4.782, 10.65, 24.104], [1.117, 1.769, 18.746], [7.786, 8.906, 20.815], [5.926, 1.901, 24.526], [5.011, 10.59, 18.754], [1.005, 3.651, 22.716], [1.005, 10.653, 22.715], [7.369, 5.401, 22.999], [4.825, 1.826, 20.766], [2.118, 1.902, 23.003], [6.398, 8.911, 19.203], [2.577, 6.538, 18.824], [7.368, 8.902, 23.0], [3.672, 10.626, 20.386], [4.884, 5.285, 20.217], [2.31, 1.835, 20.728], [3.533, 10.652, 22.519], [4.782, 7.15, 24.103], [6.254, 7.15, 22.712], [3.534, 7.154, 22.519], [7.703, 5.491, 20.879], [2.369, 8.71, 20.63], [0.676, 8.901, 24.527], [5.832, 10.116, 14.837], [2.198, 10.532, 18.912], [8.797, 3.76, 20.271], [5.089, 7.45, 18.721], [1.28, 8.475, 17.443], [0.676, 1.9, 24.527], [1.758, 3.853, 19.225], [5.926, 5.4, 24.525], [4.955, 8.949, 20.703], [8.876, 2.544, 16.35], [10.23, 0.485, 17.597], [2.421, 5.484, 20.977], [7.085, 3.722, 19.163], [9.741, 7.327, 13.346], [3.242, 6.92, 16.747], [8.826, 4.23, 16.801], [8.705, 9.932, 15.486], [8.15, 5.98, 13.89], [1.217, 8.822, 19.159], [4.001, 1.774, 15.855], [3.456, 9.165, 14.192], [7.185, 10.093, 11.763], [6.724, 9.419, 17.123], [6.412, 1.704, 17.114], [7.119, 9.06, 15.381], [5.273, 3.56, 16.363], [3.77, 9.103, 16.333], [4.772, 5.705, 13.556], [0.417, 9.5, 15.852], [1.818, 0.305, 15.101], [2.253, 1.948, 15.451], [1.186, 5.542, 19.615], [1.893, 3.122, 14.274], [7.672, 10.824, 18.95], [0.854, 4.907, 14.301], [3.772, 5.15, 12.236], [7.158, 4.788, 16.853], [9.452, 5.042, 15.372], [5.518, 8.026, 11.227], [4.536, 3.064, 18.591], [9.171, 4.826, 12.431], [4.173, 7.13, 14.326], [9.97, 2.026, 19.948]]}, "run_times": ["melt and quench of 2 cells with the learned potential PET-MAD, 64 runs (177 atoms): 4,263 to 6,006 s each on 4 vCPUs (AMD EPYC).", "r²SCAN relaxation, 127 runs (177 atoms): 154 to 1,325 s each on 16 vCPUs (AMD EPYC, Intel Xeon).", "HSE06 single point, 4 runs (177 atoms): 616 to 988 s each on 16 vCPUs (AMD EPYC, Intel Xeon).", "r²SCAN relaxation (177 atoms): 655 s on 16 vCPUs (Intel Xeon)."]}